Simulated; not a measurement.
{"formula": "RbMgAlF6", "space_group": "Imma", "property": "Bader charges", "method": {"name": "r²SCAN, with Bader's analysis of the density", "program": "our DFT code", "known_error": "In our tests on over 100 crystals, our DFT code's and VASP's mean charges of an element differed by 0.01 e in the median, and by about 0.3 e at most, in perchlorates, where our DFT code's match a calculation with all the electrons."}, "notes": ["A Bader charge is not an oxidation state: in a salt it's usually smaller, and in an alloy it also counts how the atoms share the space.", "Our own script averages the atoms' charges, and gives any maximum of the density on a bond between two like atoms of a non-metal or metalloid to those atoms.", "The remaining notes are on the crystal's structure and ground state.", "The gap of a halide in r²SCAN is typically 25 to 35% too narrow, by our tests."], "structure": {"cell": {"a": 6.997, "b": 7.112, "c": 9.945}, "sites": [["Rb", "4e", 0, 0.25, 0.6277], ["Mg", "4a", 0, 0, 0], ["Al", "4c", 0.25, 0.25, 0.25], ["F", "4e", 0, 0.25, 0.302], ["F", "4e", 0, 0.25, 0.9192], ["F", "16j", 0.2061, 0.0709, 0.1276]], "relaxed_in": "r²SCAN", "starting_structure": "a calculated one from the Materials Project"}, "values": {"mean_charges_e": {"Rb": 0.94, "Mg": 1.8, "Al": 2.64, "F": -0.9}, "mean_basin_volumes_Å3": {"Rb": 28.7, "Mg": 4.4, "Al": 3.0, "F": 14.6}}, "ground_state": {"method": "r²SCAN", "program": "our DFT code", "energy_above_hull_meV_per_atom": 0, "magnetic_order": "none"}, "run_times": {"this_property": ["Our DFT code, r²SCAN single point with Bader charges (18 atoms, 180 k-points): 29 s on 4 vCPUs (Intel Xeon)."]}}